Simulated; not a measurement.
{"formula": "CaPd2As", "space_group": "Pnma", "property": "orbital make-up of the electronic states", "method": {"name": "r²SCAN, with Löwdin's projections of the states", "program": "our DFT code", "known_error": "In our tests on 61 crystals, our DFT code and VASP agreed within 0.05 eV on a centre and 1 point on a share nine times in ten, but another choice of orbitals often changes a share by 10 to 60% of itself, and typically moves a centre by 0.1 eV, or by 0.3 for an early metal's d and 0.7 for a metal's p."}, "notes": ["Our DFT code projects the states on free atoms' orbitals, made orthogonal by Löwdin's method, and our own script averages over energy, so counts and shares are approximate.", "A shell's centre is the mean energy of the middle 80% of its filled states, over all its element's atoms, and its marks are the means around their 10% and 90% points. Its count includes its share of the bonds, so a formally empty shell has one too.", "Energies are from the Fermi level, and states are counted down to −12 eV, or −17 for As 4s and As 4p. A shell may have gaps between its marks, so its centre is a mean and needn't be a level. Weight in a distant band can pull a mark far out, and the centre too.", "Densities of states are of both spins, and are converged to about 5%, except beside narrow peaks and in dips. Those at the Fermi level are averaged over about 0.1 eV, so beside a steep edge they take in its tail.", "The rest of the states lies in shells that aren't named, such as most elements' outer s, or in no orbital, as between the atoms. Most metals' empty p shells aren't projected on, so their neighbours' counts and shares take in part of that weight.", "The empty d shell of Ca is projected on for the shares, and not for the counts.", "The d shell of Ca is wide enough to take in part of the neighbours' states, so its weight at the Fermi level can be too high."], "values": {"filled_shells": {"Pd 4d": {"electrons_per_atom": 9.4, "centre_eV": -3.13, "lower_mark_eV": -4.9, "upper_mark_eV": -1.7}, "As 4s": {"electrons_per_atom": 1.6, "centre_eV": -11.92, "lower_mark_eV": -12.4, "upper_mark_eV": -6.5}, "As 4p": {"electrons_per_atom": 4.0, "centre_eV": -3.99, "lower_mark_eV": -6.0, "upper_mark_eV": -0.8}}, "states_at_the_fermi_level_per_eV_per_atom": 0.4, "mean_states_per_eV_per_atom_in_ranges_from_the_fermi_level": {"−1.5 to 0 eV": 0.44, "−0.3 to 0 eV": 0.34, "0 to 0.3 eV": 0.4, "0 to 1.5 eV": 0.3}, "shares_at_the_fermi_level_percent": {"Pd 4d": 39, "As 4p": 34, "Ca 3d": 12, "As 4s": 2, "the rest": 13}, "states_at_the_fermi_level_per_eV_per_atom_of_its_element": {"Ca 3d": 0.19, "Pd 4d": 0.31, "As 4s": 0.035, "As 4p": 0.54}}, "structure": {"cell": {"a": 7.512, "b": 7.07, "c": 5.58}, "sites": [["Ca", "4c", 0.0245, 0.25, 0.1353], ["Pd", "8d", 0.1735, 0.0513, 0.591], ["As", "4c", 0.3721, 0.25, 0.8595]], "relaxed_in": "r²SCAN", "starting_structure": "a calculated one from the Alexandria database"}, "ground_state": {"method": "r²SCAN", "program": "our DFT code", "energy_above_hull_meV_per_atom": 0, "magnetic_order": "none"}, "notes_on_the_results": {"notes": ["Within 1.5 eV of the Fermi level the density of states, per eV and atom and averaged over about 0.1 eV, is highest (0.60) at the upper end of that range. Within 1.5 eV of the Fermi level it is lowest (0.18) at +0.80 eV."]}, "run_times": {"this_property": ["Our DFT code, r²SCAN single point with density of states, 2 runs (16 atoms, 175 k-points, 1,080-point k-mesh for the density of states): 64 s to 1.8 min each on 16 vCPUs (Intel Xeon).", "Of these, the runs added for the analysis of the shells (methods run: r²SCAN) used 17 vCPU-minutes.", "Of these, the runs added for the analysis of the Fermi level (methods run: r²SCAN) used 28 vCPU-minutes.", "A calculation may also rest on runs that weren't added for it."]}}